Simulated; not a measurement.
{"formula": "CaPd4Sn12", "space_group": "Im-3", "property": "relaxed structure and formation energy", "method": {"name": "r²SCAN", "program": "dft", "known_error": "On alloys and other crystals with few anions or none in our tests, it missed measured formation enthalpies by 0.05 eV per atom and volumes by 1.5% on average. Its competing phases and elements may have used any of our builds. Put on one zero, their energies agreed within 0.13 meV per atom in nine of ten, but about one magnetic run in fifty ended in another state."}, "notes": ["A learned potential took the relaxation's first steps, and DFT finished it. No distortion of lower symmetry was looked for, except any that an order of spins or orbitals brings, so the crystal may be unstable against one.", "The values with spin–orbit coupling rest on a further run, with no atom moved. All the others leave it out.", "The hull is built from a list of measured and predicted phases of these elements, in the same method. Most of those were relaxed by a learned potential and then loosely by DFT, which in a few left the potential's cell as it was.", "In our tests the cohesive energies of 22 transition metals missed by 0.4 eV per atom on average, and a compound carries its elements' errors in proportion.", "The states at the Fermi level are averaged over about 0.1 eV.", "The formation energy is relative to fcc Ca, fcc Pd (ferromagnetic in r²SCAN, unlike the real metal; the moments lower that metal by about 10 meV per Pd atom) and grey Sn.", "Our list of phases has no other structure of this formula, so none was compared.", "r²SCAN puts grey tin, the reference for Sn, about 0.1 eV per atom too far below white tin, the metal (against the real difference in Mehl et al., arXiv:2010.07168). So a metal's formation energy can be about 0.1 eV too high for each Sn atom, as our fit to measured intermetallics also finds, with a wide scatter. That changes its energy above the hull only where elemental Sn is a competing phase."], "values": {"formation_energy_eV_per_atom": -0.288, "energy_above_hull_meV_per_atom": 55, "cohesive_energy_eV_per_atom": 3.68, "band_gap_eV": 0.0, "states_at_fermi_level_per_eV_per_atom": 0.45, "unenhanced_sommerfeld_coefficient_mJ_per_K2_per_mol_of_atoms": 1.06, "density_g_per_cm3": 7.42, "volume_Å3_per_atom": 24.88, "magnetic_order": "none", "formation_energy_with_spin_orbit_eV_per_atom": -0.287, "band_gap_with_spin_orbit_eV": 0.0, "states_at_fermi_level_with_spin_orbit_per_eV_per_atom": 0.46, "dimensions_of_bonding": 3, "is_polar": false, "nearest_neighbours_Å": {"Pd–Sn": 2.67, "Ca–Sn": 3.58}, "neighbours": {"Ca": "12 Sn at 3.58 Å", "Pd": "6 Sn at 2.67 Å [octahedron, angles 83 to 97°]", "Sn": "2 Pd at 2.67 Å (125° apart), 2 Sn at 2.95 and 3.01 Å and 1 Ca at 3.58 Å [4 more Sn at 3.54 Å]"}, "lowest_mixture_of_other_formulas": [{"formula": "PdSn2", "space_group": "Fm-3m", "share_of_atoms": 0.441, "formation_energy_eV_per_atom": -0.338, "structure_is_by_analogy": true}, {"formula": "Ca2Pd3Sn5", "space_group": "Cmc2_1", "share_of_atoms": 0.294, "formation_energy_eV_per_atom": -0.661, "structure_is_from": "Alexandria"}, {"formula": "Sn", "share_of_atoms": 0.265}], "energy_above_that_mixture_meV_per_atom": 55}, "structure": {"cell": {"a": 9.458}, "sites": [["Ca", "2a", 0, 0, 0], ["Pd", "8c", 0.25, 0.25, 0.25], ["Sn", "24g", 0, 0.1593, 0.3438]], "relaxed_in": "r²SCAN", "before_relaxation": {"source": "a calculated one from the Alexandria database", "space_group": "Im-3", "cell": {"a": 9.526}, "sites": [["Ca", "2a", 0, 0, 0], ["Pd", "8c", 0.25, 0.25, 0.25], ["Sn", "24g", 0, 0.1591, 0.3433]]}}, "notes_on_the_results": {"notes": ["The PdSn₂ in the mixture lies 7 meV per atom below a measured form, which is in space group I4_1/acd (COD 1536200).", "No moments survive from a start with parallel spins."]}, "run_times": {"relaxation_and_ground_state": ["The learned potential PET-MAD, first guess at the structure, which DFT may not use (17 atoms): 12 s on 4 vCPUs (Intel Xeon).", "r²SCAN single point, 3 runs (17 atoms): from 14 s (3×3×3 k-mesh, spin-polarised) to 21 s (6×6×6 k-mesh) on 4 vCPUs (Intel Xeon), summing to 51 s.", "r²SCAN single point (17 atoms, 5×5×5 k-mesh, spin-polarised, light settings): 6 s on 16 vCPUs (AMD EPYC).", "r²SCAN relaxation (17 atoms, 5×5×5 k-mesh, 4 steps): 6 s on 16 vCPUs (AMD EPYC).", "r²SCAN single point with band energies (17 atoms, 5×5×5 k-mesh, bands at 35 k-points): 10 s on 16 vCPUs (Intel Xeon).", "r²SCAN single point with density of states (17 atoms, 4×4×4 k-mesh, 8×8×8 k-mesh for the density of states): 9 s on 16 vCPUs (Intel Xeon).", "r²SCAN+SOC single point with density of states (17 atoms, 4×4×4 k-mesh, 8×8×8 k-mesh for the density of states): 80 s on 16 vCPUs (Intel Xeon).", "Together these used 34 vCPU-minutes."]}}